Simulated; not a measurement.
{"formula": "In2S3", "space_group": "Cmc2_1", "property": "Seebeck coefficient against doping and temperature", "of": {"carriers": "electrons"}, "method": {"name": "Boltzmann equation at a constant relaxation time, on r²SCAN's bands with spin–orbit coupling and without rVV10", "program": "The DFT code and BoltzTraP2 26.3.1", "known_error": "In our only tests with gaps over 1 eV in r²SCAN, on three oxides and TiCoSb, whose gaps reach 2.2 eV, it fell short of all 14 measured coefficients, typically by a third. Our checks add no k-points between the lines that a note describes, so a value can occasionally be off by several times what they show, above all where many bands cross near an edge, as in a supercell."}, "notes": ["Each mass is that of one parabolic band with as many electrons and the same conductivity or Seebeck coefficient.", "The values without an axis are for grains of all orientations side by side.", "While one sign of carrier conducts, the coefficient depends on how the relaxation time changes with energy, and not on its length. The second set of values has scattering in proportion to the density of states, which in doped crystals missed measurements by more, nearly always falling short, and sometimes had the wrong sign.", "The highest power factor is sought among the dopings of 10¹⁷ to 10²¹ per cm³ that give the coefficient the carriers' own sign, and leave the Fermi level within 0.5 eV of the gap.", "Doping only moves the Fermi level in the static crystal's bands, which is crude at 10²¹ per cm³. Phonon drag and polarons are left out, and whether the crystal can be so doped or so heated isn't calculated.", "The remaining notes are on the crystal's structure and ground state.", "The gap in r²SCAN+rVV10 is typically 20 to 30% too narrow, by our tests."], "caution": "Some of these results are doubtful; see the notes after them.", "values": {"net_doping_per_cm3": [1e+18, 1e+19, 1e+20, 1e+21], "seebeck_coefficient_microvolt_per_K": {"300 K": [-280, -111, -28, null], "600 K": [-370, -184, -56, null], "900 K": [-426, -235, -85, null]}, "seebeck_coefficient_with_scattering_by_density_of_states_microvolt_per_K": {"300 K": [-232, -73, -3, null], "600 K": [-315, -132, -9, null], "900 K": [-365, -175, -22, null]}, "seebeck_coefficient_by_axis_microvolt_per_K": {"a": {"300 K": [-280, -112, -30, null], "600 K": [-372, -186, -62, null], "900 K": [-430, -239, -95, null]}, "b": {"300 K": [-279, -111, -27, null], "600 K": [-370, -184, -52, null], "900 K": [-424, -232, -75, null]}, "c": {"300 K": [-280, -111, -27, null], "600 K": [-370, -183, -53, null], "900 K": [-425, -233, -84, null]}}, "conductivity_over_relaxation_time_1e18_per_ohm_m_s": {"300 K": [0.14, 1.3, 9.6, null], "600 K": [0.13, 1.3, 9.1, null], "900 K": [0.12, 1.1, 8.3, null]}, "conductivity_over_relaxation_time_by_axis_1e18_per_ohm_m_s": {"a": {"300 K": [0.15, 1.4, 10, null], "600 K": [0.14, 1.3, 10, null], "900 K": [0.13, 1.2, 9.3, null]}, "b": {"300 K": [0.14, 1.3, 9.0, null], "600 K": [0.12, 1.2, 8.5, null], "900 K": [0.11, 1.1, 7.6, null]}, "c": {"300 K": [0.14, 1.3, 9.3, null], "600 K": [0.13, 1.2, 8.8, null], "900 K": [0.12, 1.1, 8.0, null]}}, "undoped_seebeck_coefficient_microvolt_per_K": {"900 K": -609}, "undoped_seebeck_coefficient_with_scattering_by_density_of_states_microvolt_per_K": {"900 K": -912}, "undoped_seebeck_coefficient_by_axis_microvolt_per_K": {"a": {"900 K": -703}, "b": {"900 K": -346}, "c": {"900 K": -824}}, "undoped_conductivity_over_relaxation_time_1e18_per_ohm_m_s": {"900 K": 0.00023}, "undoped_conductivity_over_relaxation_time_by_axis_1e18_per_ohm_m_s": {"a": {"900 K": 0.00024}, "b": {"900 K": 0.00025}, "c": {"900 K": 0.00021}}, "undoped_carriers_of_each_sign_per_cm3": {"900 K": 1600000000000000.0}, "fermi_level_above_the_conduction_band_bottom_eV": {"300 K": [-0.01, 0.08, 0.34, null], "600 K": [-0.09, 0.05, 0.33, null], "900 K": [-0.19, 0.0, 0.3, null]}, "conductivity_mass_in_electron_masses": {"300 K": [0.2, 0.21, 0.29, null], "600 K": [0.22, 0.22, 0.31, null], "900 K": [0.24, 0.25, 0.34, null]}, "seebeck_mass_in_electron_masses": {"300 K": [0.19, 0.19, 0.2, null], "600 K": [0.19, 0.19, 0.2, null], "900 K": [0.2, 0.2, 0.21, null]}, "highest_power_factor_over_relaxation_time_1e10_W_per_m_K2_s": {"300 K": 1.7, "600 K": 4.5, "900 K": 7.5}, "doping_at_that_power_factor_per_cm3": {"300 K": 7e+18, "600 K": 2e+19, "900 K": 3e+19}, "seebeck_coefficient_at_that_power_factor_microvolt_per_K": {"300 K": -135, "600 K": -142, "900 K": -150}, "gap_of_these_bands_eV": 1.75}, "structure": {"cell": {"a": 3.947, "b": 18.92, "c": 6.377}, "sites": [["In", "4a", 0, 0.1125, 0], ["In", "4a", 0, 0.3326, 0.0503], ["S", "4a", 0, 0.1019, 0.3769], ["S", "4a", 0, 0.2262, 0.7887], ["S", "4a", 0, 0.4382, 0.3229]], "relaxed_in": "r²SCAN+rVV10", "starting_structure": "a calculated one from the Alexandria database"}, "ground_state": {"method": "r²SCAN+rVV10", "program": "dft", "energy_above_hull_meV_per_atom": 20, "magnetic_order": "none"}, "notes_on_the_results": {"notes": ["The bands have a gap of 1.75 eV, against a gap of 1.75 eV without spin–orbit coupling.", "Within 0.3 eV of their bottom, the conduction bands have minima at Γ (one valley).", "The sums count the calculated bands' states within 1.2 eV of the band edges, with BoltzTraP2's limit on the Fermi function's argument (fd._FD_XMAX) set to 60. For the second set, our script finds the mean squared velocity at each energy in bins of 0.005 meV, on up to eight randomly shifted k-meshes.", "BoltzTraP2 interpolated the bands from 1,186 k-points that symmetry leaves distinct, and misses further points near the edges by about 1 meV. The crystal's lattice planes lie up to 9.5 Å apart, so each k-point near a band edge was put on a line of 16 across the zone, at right angles to those planes. As a check, the sums were repeated with lines of half as many, and with a Fourier series that is smoother from one line to the next, each time with other random shifts. That changes the given tables of Seebeck coefficients and conductivities by 1% or less, with a coefficient's size taken as at least 86 μV/K and at most 500.", "The undoped values hang on the gap, and the coefficient above all on the assumption that electrons and holes have the same relaxation time. At 900 K they hold only for a perfect crystal, since a real one's defects can outnumber so few carriers. At 300 and 600 K so few carriers cross the gap that they aren't given.", "A null Seebeck coefficient at one doping is where the Fermi level would lie over 0.5 eV beyond the gap, which wasn't calculated.", "The remaining notes are on the crystal's structure and ground state.", "The crystal lies 20 meV per atom above another structure of this formula, a measured one (COD 4000813) in space group I4_1/amd."]}, "run_times": {"this_property": ["r²SCAN single point, 2 runs (10 atoms): 7 s (36 k-points) and 15 s (200 k-points) on 4 vCPUs (AMD EPYC).", "r²SCAN single point with band energies, 2 runs (10 atoms, 36 k-points): 11 s (bands at 25 k-points) and 14 s (bands at 63 k-points) on 4 vCPUs (AMD EPYC).", "r²SCAN+SOC single point with band energies, 4 runs (10 atoms, 36 k-points): from 10 s (bands at 12 k-points) to 42 s (bands at 154 k-points) on 16 vCPUs (AMD EPYC), summing to 1.8 min.", "r²SCAN+SOC single point with band energies, 4 runs (10 atoms, 36 k-points, bands at 212 k-points): 34 s to 2.4 min each on 16 vCPUs (Intel Xeon), summing to 7.0 min.", "BoltzTraP2, band interpolation and Boltzmann transport, 3 runs (10 atoms, 24 bands): from 1.7 min to 1.9 min (both of those: 1,186 irreducible k-points) on 4 vCPUs (AMD EPYC), summing to 5.4 min.", "BoltzTraP2, band interpolation and search for valleys (10 atoms, 24 bands, 344 irreducible k-points): 15 s on 4 vCPUs (Intel Xeon).", "Together these used 2.8 vCPU-hours."]}}